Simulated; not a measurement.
{"formula": "Hf4CoZn3", "space_group": "P4/mmm", "property": "relaxed structure and formation energy", "method": {"name": "r²SCAN", "program": "dft", "known_error": "On magnetic metals in our tests, it missed measured formation enthalpies by 0.08 eV per atom and volumes by 2% on average. Its competing phases and elements may have used any of our builds. Put on one zero, their energies agreed within 0.13 meV per atom in nine of ten, but about one magnetic run in fifty ended in another state."}, "notes": ["A learned potential took the relaxation's first steps, and DFT finished it. No distortion of lower symmetry was looked for, except any that an order of spins or orbitals brings, so the crystal may be unstable against one.", "The values with spin–orbit coupling rest on a further run, with no atom moved and the spins started along c. All the others leave it out.", "The hull is built from a list of measured and predicted phases of these elements, in the same method. Most of those were relaxed by a learned potential and then loosely by DFT, which in a few left the potential's cell as it was.", "In our tests the cohesive energies of 22 transition metals missed by 0.4 eV per atom on average, and a compound carries its elements' errors in proportion.", "The states at the Fermi level are averaged over about 0.1 eV.", "A label such as Hf1 counts that element's sites, in the structure's order.", "The formation energy is relative to hcp Hf, ferromagnetic fcc Co (lower in r²SCAN than its usual form) and hcp Zn.", "Our list of phases has no other structure of this formula, so none was compared.", "r²SCAN puts the magnetic metals Cr, Fe and Co too low in energy beside many of their compounds, so one that has been made can seem unstable, most of all where that element is among its competing phases. In our tests, the formation energies of CoSb, Co₂P, Zr₂Co, HfCo₂, FeGe, FeSi and Cr₃Si lay about 0.1 to 0.2 eV per atom above measured ones, but those of Pt's alloys with Cr or Fe (CrPt₃, FePt, FePt₃ and Fe₃Pt) lay about as far below.", "r²SCAN can give a metal moments that are too large, or that the real one lacks, and can choose the wrong order."], "caution": "Some of these results are doubtful; see the notes after them.", "values": {"formation_energy_eV_per_atom": -0.264, "energy_above_hull_meV_per_atom": 23, "cohesive_energy_eV_per_atom": 4.59, "band_gap_eV": 0.0, "states_at_fermi_level_per_eV_per_atom": 0.67, "unenhanced_sommerfeld_coefficient_mJ_per_K2_per_mol_of_atoms": 1.57, "density_g_per_cm3": 11.67, "volume_Å3_per_atom": 17.24, "magnetic_order": "ferromagnetic", "kind_of_order_is_decided_in_this_method": false, "net_moment_μB_per_formula_unit": 1.35, "formation_energy_with_spin_orbit_eV_per_atom": -0.267, "band_gap_with_spin_orbit_eV": 0.0, "states_at_fermi_level_with_spin_orbit_per_eV_per_atom": 0.66, "dimensions_of_bonding": 3, "is_polar": false, "nearest_neighbours_Å": {"Hf–Co": 2.77, "Hf–Zn": 2.84}, "neighbours": {"Hf1": "4 Co at 2.77 Å, 4 Zn at 2.84 Å and 6 Hf (1 at 3.11, 4 at 3.24 and 1 at 3.36 Å)", "Hf2": "8 Zn at 2.84 Å and 6 Hf (4 at 3.24, 1 at 3.35 and 1 at 3.36 Å)", "Co": "8 Hf at 2.77 Å, 2 Zn at 3.23 Å and 4 Co at 3.24 Å", "Zn1": "8 Hf at 2.84 Å and 4 Zn at 3.24 Å", "Zn2": "8 Hf at 2.84 Å, 1 Co at 3.23 Å and 4 Zn at 3.24 Å"}, "lowest_mixture_of_other_formulas": [{"formula": "Hf6Zn7", "space_group": "R-3m", "share_of_atoms": 0.609, "formation_energy_eV_per_atom": -0.256, "structure_is_from": "OQMD"}, {"formula": "HfCo", "space_group": "Pm-3m", "share_of_atoms": 0.25, "formation_energy_eV_per_atom": -0.412, "structure_is_from": "the Materials Project"}, {"formula": "Hf2Zn", "space_group": "I4/mmm", "share_of_atoms": 0.141, "formation_energy_eV_per_atom": -0.202, "structure_is_from": "the Materials Project"}], "energy_above_that_mixture_meV_per_atom": 23}, "structure": {"cell": {"a": 3.236, "c": 13.168}, "sites": [["Hf", "2g", 0, 0, 0.118], ["Hf", "2g", 0, 0, 0.3728], ["Co", "1c", 0.5, 0.5, 0], ["Zn", "1d", 0.5, 0.5, 0.5], ["Zn", "2h", 0.5, 0.5, 0.2454]], "relaxed_in": "r²SCAN", "before_relaxation": {"source": "a calculated one from the Alexandria database", "space_group": "P4/mmm", "cell": {"a": 3.251, "c": 13.163}, "sites": [["Hf", "2g", 0, 0, 0.1145], ["Hf", "2g", 0, 0, 0.3715], ["Co", "1c", 0.5, 0.5, 0], ["Zn", "1d", 0.5, 0.5, 0.5], ["Zn", "2h", 0.5, 0.5, 0.244]]}}, "notes_on_the_results": {"notes": ["The magnetic order is undecided, since the lowest states are too close to rank with confidence."]}, "run_times": {"relaxation_and_ground_state": ["The learned potential PET-OMat, first guess at the structure, which DFT may not use (8 atoms): 12 s on 4 vCPUs (AMD EPYC).", "r²SCAN single point, 9 runs: from 8 s (8 atoms, 256 k-points, light settings) to 34 s (8 atoms, 800 k-points, spin-polarised) on 4 vCPUs (AMD EPYC), summing to 3.2 min.", "r²SCAN single point, 6 runs (spin-polarised): from 20 s (16 atoms, 128 k-points, light settings) to 68 s (32 atoms, 200 k-points) on 16 vCPUs (AMD EPYC), summing to 4.3 min.", "r²SCAN relaxation, 3 runs (spin-polarised): from 15 s (8 atoms, 256 k-points, 5 steps) to 53 s (32 atoms, 72 k-points, 5 steps) on 16 vCPUs (AMD EPYC), summing to 95 s.", "r²SCAN single point with band energies (8 atoms, 800 k-points, bands at 175 k-points, spin-polarised): 19 s on 16 vCPUs (AMD EPYC).", "r²SCAN single point with density of states (8 atoms, 243 k-points, 1,944-point k-mesh for the density of states, spin-polarised): 18 s on 16 vCPUs (AMD EPYC).", "r²SCAN+SOC single point with density of states (8 atoms, 243 k-points, 1,944-point k-mesh for the density of states): 59 s on 16 vCPUs (Intel Xeon).", "Together these used 2.2 vCPU-hours."]}}